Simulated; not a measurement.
{"formula": "LaYSc2", "space_group": "Fm-3m", "property": "Bader charges", "method": {"name": "r²SCAN, with Bader's analysis of the density", "program": "our DFT code", "known_error": "In our tests on over 100 crystals, our DFT code's and VASP's mean charges of an element differed by 0.01 e in the median, and by about 0.3 e at most, in perchlorates, where our DFT code's match a calculation with all the electrons."}, "notes": ["A Bader charge is not an oxidation state: in a salt it's usually smaller, and in an alloy it also counts how the atoms share the space.", "Our own script averages the atoms' charges, and gives any maximum of the density on a bond between two like atoms of a non-metal or metalloid to those atoms.", "Electrons between the atoms, as in an electride, count as an atom's unless the density has a maximum there."], "caution": "The crystal's structure or ground state is in some doubt; see the notes after the results.", "structure": {"cell": {"a": 7.818}, "sites": [["La", "4a", 0, 0, 0], ["Y", "4b", 0.5, 0.5, 0.5], ["Sc", "8c", 0.25, 0.25, 0.25]], "relaxed_in": "r²SCAN", "starting_structure": "a calculated one from the Alexandria database"}, "values": {"mean_charges_e": {"La": 0.28, "Y": 0.78, "Sc": -0.53}, "mean_basin_volumes_Å3": {"La": 32.2, "Y": 24.5, "Sc": 31.4}}, "ground_state": {"method": "r²SCAN", "program": "our DFT code", "energy_above_hull_meV_per_atom": 84, "magnetic_order": "none"}, "notes_on_the_results": {"notes": ["The remaining notes are on the crystal's structure and ground state.", "The crystal's relaxation moved far from the starting structure.", "The crystal's relaxation began in space group I4/mmm with 4 atoms in the primitive cell, and ended within 0.03 Å of the higher symmetry of space group Fm-3m."]}, "run_times": {"this_property": ["Our DFT code, r²SCAN single point with Bader charges (4 atoms, 12×12×12 k-mesh): 18 s on 4 vCPUs (Intel Xeon)."]}}